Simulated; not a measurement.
{"formula": "LiTi3N4", "space_group": "Cmmm", "property": "Bader charges", "method": {"name": "r²SCAN, with Bader's analysis of the density", "program": "our DFT code", "known_error": "In our tests on over 100 crystals, our DFT code's and VASP's mean charges of an element differed by 0.01 e in the median, and by about 0.3 e at most, in perchlorates, where our DFT code's match a calculation with all the electrons."}, "notes": ["A Bader charge is not an oxidation state: in a salt it's usually smaller, and in an alloy it also counts how the atoms share the space.", "Our own script averages the atoms' charges, and gives any maximum of the density on a bond between two like atoms of a non-metal or metalloid to those atoms.", "Electrons between the atoms, as in an electride, count as an atom's unless the density has a maximum there."], "values": {"mean_charges_e": {"Li": 0.88, "Ti": 1.99, "N": -1.71}, "mean_basin_volumes_Å3": {"Li": 2.7, "Ti": 7.4, "N": 12.3}}, "structure": {"cell": {"a": 5.987, "b": 8.313, "c": 2.979}, "sites": [["Li", "2a", 0, 0, 0], ["Ti", "2b", 0.5, 0, 0], ["Ti", "4f", 0.25, 0.25, 0.5], ["N", "4h", 0.2647, 0, 0.5], ["N", "4i", 0, 0.2528, 0]], "relaxed_in": "r²SCAN", "starting_structure": "a calculated one from the Alexandria database"}, "ground_state": {"method": "r²SCAN", "program": "our DFT code", "energy_above_hull_meV_per_atom": 17, "magnetic_order": "none"}, "notes_on_the_results": {"notes": ["The remaining notes are on the crystal's structure and ground state.", "The crystal lies 17 meV per atom above another structure of this formula, one from our own calculations in space group C2/m."]}, "run_times": {"this_property": ["Our DFT code, r²SCAN single point with Bader charges (8 atoms, 1,152 k-points): 23 s on 4 vCPUs (Intel Xeon)."]}}